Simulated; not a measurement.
{"formula": "K2PaOsO6", "space_group": "Fm-3m", "property": "magnetic ordering temperature, exchange couplings and magnons", "method": {"name": "r²SCAN linear response, with a classical Monte Carlo", "program": "The DFT code and UppASD 6.0.2"}, "notes": ["These values belong to the calculated collinear order, which may well not be the real one, and another order would have others.", "The spins are turned slightly, with all the electrons free to relax, and the energy is mapped on E = −Σ J e·e over pairs of unit vectors, so a positive J favours parallel spins.", "The model leaves out anisotropy, which can hold a collinear order against a small gain.", "The Curie–Weiss temperature is much rougher than an ordering temperature, and can have the wrong sign where couplings compete.", "A coupling's neighbours are the number of such pairs that an atom of its first site has, on average.", "With the same couplings, quantum spins S would have mean-field and Curie–Weiss temperatures (S + 1)/S times as large as these classical ones.", "The values leave out spin–orbit coupling.", "The remaining notes are on the crystal's structure and ground state.", "Few compounds of Pa have been made, so a missing competing phase is likelier than usual.", "The magnetic orders were compared without spin–orbit coupling, which is strong on Os, and can change which is lowest.", "r²SCAN can choose the wrong magnetic order, or give one to a crystal that really has none."], "caution": "Some of these results are doubtful; see the notes after them.", "values": {"neel_temperature_K": null, "mean_field_temperature_K": null, "curie_weiss_temperature_K": -524, "model_keeps_the_order": false, "magnon_bandwidth_meV": null, "mean_spins_with_what_they_induce_μB": {"Os": 2.84}, "chief_couplings": [{"pair": "Os–Os", "distance_Å": 5.84, "neighbours": 4, "spins": "parallel", "J_meV": -22.1}, {"pair": "Os–Os", "distance_Å": 5.84, "neighbours": 8, "spins": "opposed", "J_meV": -8.0}, {"pair": "Os–Os", "distance_Å": 8.26, "neighbours": 4, "spins": "parallel", "J_meV": 4.1}, {"pair": "Os–Os", "distance_Å": 8.26, "neighbours": 2, "spins": "parallel", "J_meV": 1.6}, {"pair": "Os–Os", "distance_Å": 10.11, "neighbours": 16, "spins": "opposed", "J_meV": -0.23}, {"pair": "Os–Os", "distance_Å": 10.11, "neighbours": 8, "spins": "parallel", "J_meV": -0.04}, {"pair": "Os–Os", "distance_Å": 11.68, "neighbours": 4, "spins": "parallel", "J_meV": 1.2}, {"pair": "Os–Os", "distance_Å": 11.68, "neighbours": 8, "spins": "parallel", "J_meV": 0.2}]}, "structure": {"cell": {"a": 8.259}, "sites": [["K", "8c", 0.25, 0.25, 0.25], ["Pa", "4a", 0, 0, 0], ["Os", "4b", 0.5, 0.5, 0.5], ["O", "24e", 0.2628, 0, 0]], "relaxed_in": "r²SCAN", "starting_structure": "a calculated one from the Alexandria database"}, "ground_state": {"method": "r²SCAN", "program": "dft", "energy_above_hull_meV_per_atom": 0, "magnetic_order": "antiferromagnetic"}, "notes_on_the_results": {"notes": ["In this calculation it is an insulator. The moment on O (0.12 μB) counts as induced, and not as a spin. Induced moments are by Hirshfeld's partitioning.", "All of one atom's couplings add up to: Os −2.51 meV. In such a sum each counts as positive where it favours this order. The model fades them out between 7 and 14 Å, and each sum is of the faded ones, though the chief couplings are given whole. Couplings that aren't listed change these sums markedly. Pairs that the crystal's symmetry relates have different couplings in this order, which no Heisenberg model on a rigid lattice would give. The couplings are therefore averaged, and then add up to: Os +71.2 meV. In the model, parallel spins lie 103 meV per spin above this order, with the structure held.", "In the model this order is stable against every small turn, so no spiral, canting or other order lies lower. That is for the averaged couplings. With those that were calculated, a small turn lowers this order's energy markedly, so a canted state or another order may lie lower.", "In a classical Monte Carlo (UppASD) it orders at 154 K, against 276 K in mean field. Couplings that oppose this order cancel 42% of those that favour it. The Monte Carlo's figure is sensitive to errors in that share.", "Magnons, by UppASD's linear spin-wave theory without anisotropy: their band is 82 meV wide, and long waves travel at 51 km/s in the fastest direction. The long waves' speed in the slowest direction couldn't be settled.", "Since the couplings that were calculated leave this order far from stable, neither its ordering temperatures nor its magnons count as values.", "The response is on a k-mesh of 108 points, with a smearing of 0.05 eV.", "The remaining notes are on the crystal's structure and ground state.", "Without a U, the gap in r²SCAN of a compound with moments on an open d shell can be several times too narrow."]}, "run_times": {"this_property": ["r²SCAN single point (20 atoms, 64 k-points, spin-polarised, light settings): 9 s on 4 vCPUs (AMD EPYC).", "r²SCAN single point with exchange couplings (20 atoms, 108 k-points, spin-polarised): 1.7 min on 16 vCPUs (Intel Xeon).", "UppASD, classical Heisenberg Monte Carlo temperature scan with the model's ground state and spin waves (2 spins and 78 couplings per cell, supercells of some thousands of spins): 2.0 min on 2 vCPUs (AMD EPYC).", "Together these used 32 vCPU-minutes."]}}